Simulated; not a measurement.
{"formula": "Bi12GeO20", "space_group": "I23", "property": "the elastic constants, and the bulk, shear and Young's moduli, in a hybrid", "method": {"name": "small strains in a hybrid, starting from the crystal as relaxed in r²SCANh", "program": "dft", "run_in": "r²SCANh", "as_run": ["The DFT code strained the relaxed crystal in r²SCANh. Its stresses are corrected for a coarse k-mesh by runs of r²SCAN."], "in_general": "The crystal is strained slightly along each independent direction, in the hybrid that relaxed it and its own magnetic order. Each cell's atoms are relaxed on a coarse k-mesh, and r²SCAN's change of stress on a fine one corrects for that, except in a magnetic or correlated insulator, or where a strain nearly closes r²SCAN's gap. The moduli are Hill's means at 0 K. The DFT code relaxes the crystal and each strained cell's atoms, and gives the stresses. Our own scripts combine them and fit the constants."}, "notes": ["The DFT code strained the relaxed crystal in r²SCANh. Its stresses are corrected for a coarse k-mesh by runs of r²SCAN."], "values": {"bulk_modulus_in_GPa": 64, "shear_modulus_in_GPa": 33, "Young's_modulus_in_GPa": 85}, "structure": {"cell": {"a": 10.17}, "sites": [["Bi", "24f", 0.0169, 0.1762, 0.6814], ["Ge", "2a", 0, 0, 0], ["O", "8c", 0.1002, 0.1002, 0.1002], ["O", "8c", 0.3055, 0.3055, 0.3055], ["O", "24f", 0.0134, 0.3658, 0.2526]], "relaxed_in": "r²SCANh", "starting_structure": "a measured one from the Crystallography Open Database"}, "notes_on_the_results": {"notes": ["Elastic constants in GPa (atoms relaxed under strains of about 1%): C₁₁ = 131, C₁₂ = 29.9, C₄₄ = 24.7.", "A polycrystal, by Hill's mean: bulk modulus 63.7 GPa, shear modulus 33.1 GPa, Young's modulus 84.7 GPa, Poisson's ratio 0.28.", "Held at the hybrid's lattice and not its own, and with its atoms relaxed, r²SCAN gives a bulk modulus of 64.4 GPa and a shear modulus of 34.1 GPa."]}, "run_times": {"this_calculation": ["r²SCAN relaxation in a fixed cell for the elastic constants, 3 runs (33 atoms, 32 k-points): from 47 s (6 steps) to 2.0 min (10 steps) on 16 vCPUs (AMD EPYC), summing to 4.7 min.", "r²SCANh relaxation in a fixed cell for the elastic constants, 2 runs (33 atoms, 2×2×2 k-mesh, 7 steps): 7.1 to 17 min each on 16 vCPUs (AMD EPYC).", "r²SCAN single point for the elastic constants, 2 runs (33 atoms, 2×2×2 k-mesh): 10 to 11 s each on 4 vCPUs (AMD EPYC).", "r²SCAN single point for the elastic constants, 2 runs (33 atoms, 32 k-points): 12 to 13 s each on 16 vCPUs (AMD EPYC).", "Together these used 7.7 vCPU-hours."]}}